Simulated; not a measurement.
{"material": "amorphous Hf₇₄Y₁₅Si₁₁ oxynitride with 20% N", "nominal_atomic_percent": {"Hf": 26.91, "N": 12.73, "O": 50.91, "Si": 4.0, "Y": 5.45}, "how_its_cells_were_made": "The learned potential PET-MAD-S 1.6 cooled 6 melts of about 100 atoms (starting temperature 4200 to 4500 K) at 92 to 99 K/ps, with its pressure corrected to DFT's, to 45% of their starting temperature, and then to 300 K in a few ps. VASP, in r²SCAN+rVV10 without spin, then relaxed each glass's atoms and volume at 0 K. Springs kept the hot anions from pairing. So fast a quench leaves more disorder than a real glass has, and the composition may really crystallise or unmix.", "cell": "Number 3 of 6. One cell's values scatter about the glass's.", "atoms_in_the_cell": {"Hf": 27, "N": 13, "O": 50, "Si": 4, "Y": 5}, "structure": {"method": "A learned potential's quench, last relaxed in r²SCAN+rVV10 by our DFT code.", "cubic_cell_side_angstrom": 10.733, "positions_angstrom": {"Hf": [[5.81, 8.04, 9.3], [1.18, 6.2, 8.19], [6.7, 7.74, 5.83], [8.79, 9.48, 8.1], [6.71, 4.51, 4.36], [9.7, 0.9, 5.51], [9.31, 4.88, 2.31], [1.37, 2.39, 7.57], [4.73, 2.95, 9.27], [6.34, 4.7, 0.6], [0.01, 3.78, 10.1], [5.95, 1.84, 1.68], [1.34, 6.13, 3.28], [4.41, 1.85, 6.34], [2.82, 2.24, 1.33], [4.7, 5.44, 7.17], [7.57, 10.26, 0.29], [0.63, 9.52, 3.16], [4.0, 0.0, 9.2], [9.7, 4.29, 5.36], [6.53, 7.4, 1.67], [0.31, 0.01, 10.43], [7.77, 2.02, 8.79], [10.37, 7.77, 5.85], [4.29, 6.8, 3.85], [3.27, 5.38, 0.17], [10.14, 1.54, 2.53]], "N": [[7.74, 8.44, 9.71], [9.39, 10.49, 3.6], [3.24, 1.68, 8.13], [8.14, 8.74, 1.68], [6.79, 0.15, 2.42], [10.43, 5.76, 6.6], [8.18, 0.93, 6.97], [4.6, 3.72, 0.74], [0.8, 0.88, 4.01], [8.39, 5.47, 4.0], [5.61, 5.98, 5.32], [5.4, 6.61, 0.06], [5.77, 1.13, 8.12]], "O": [[1.27, 4.17, 8.46], [1.28, 9.37, 5.16], [10.35, 9.13, 9.37], [10.43, 2.7, 6.36], [1.88, 3.9, 0.37], [5.43, 9.7, 10.51], [5.82, 0.57, 5.48], [2.97, 6.34, 7.09], [9.12, 3.48, 8.91], [0.59, 8.98, 1.16], [0.95, 8.0, 7.33], [3.93, 4.79, 9.04], [2.41, 3.04, 3.05], [4.19, 8.95, 8.24], [2.18, 6.81, 9.98], [6.92, 1.56, 10.68], [4.78, 3.07, 4.52], [2.9, 6.46, 1.94], [10.71, 7.63, 3.83], [7.8, 4.23, 6.24], [6.62, 3.89, 9.45], [5.13, 3.53, 7.17], [7.29, 8.74, 4.21], [0.48, 1.82, 9.38], [9.14, 2.49, 4.06], [8.67, 0.31, 9.4], [8.05, 5.92, 1.0], [2.6, 2.93, 5.78], [9.64, 9.63, 6.27], [2.32, 10.19, 10.14], [4.21, 1.25, 2.47], [0.19, 4.57, 3.72], [7.02, 3.51, 2.25], [3.08, 5.1, 4.24], [4.81, 8.42, 5.19], [3.28, 0.2, 5.46], [9.45, 0.39, 0.97], [8.5, 7.52, 6.86], [1.13, 1.16, 1.29], [6.71, 9.4, 7.19], [4.92, 8.28, 2.46], [10.21, 5.83, 9.52], [0.92, 0.58, 6.68], [6.18, 6.63, 7.82], [0.01, 6.1, 1.64], [4.23, 1.44, 10.65], [2.63, 9.63, 2.74], [5.84, 5.78, 2.7], [9.86, 3.25, 1.18], [2.48, 7.37, 4.46]], "Si": [[1.66, 0.24, 5.27], [7.96, 9.75, 3.06], [6.63, 0.3, 6.87], [3.2, 3.51, 4.35]], "Y": [[4.73, 10.2, 3.65], [2.86, 8.58, 0.89], [9.75, 7.59, 0.25], [2.93, 8.49, 6.41], [8.43, 5.49, 8.02]]}}, "density": {"method": "The volume that VASP's r²SCAN+rVV10 gave after the learned potential's quench.", "known_error": "It was 4% from the measured density (root mean square) in 45 oxide glasses and dense films.", "g_per_cm3": 8.54}, "thermal_conductivity": {"method": "Calculated by the harmonic theory of Allen and Feldman, in r²SCAN+rVV10 without spin, by our plane-wave PAW DFT code. That relaxed the cell's atoms again at its volume, to 0.003 eV/Å, and found its force constants by perturbation theory, at 500 eV and Γ. They were interpolated to 4×4×4 wavevectors, with the long-ranged forces of the Born charges. A mode's diffusivity sums its couplings to the others by the heat flux, and we gave that sum's delta function a Gaussian's standard deviation of 1.2 meV, which is four spacings of the lower half of the modes. The modes have Bose–Einstein statistics, and the structure is frozen at every temperature. Anharmonicity, the long free paths of sound waves, any electrons' heat and a film's interfaces are left out.", "known_error": "It usually reads low, and it failed its check on films. For about 55 bulk oxide glasses at room temperature, it gave a median 0.8 of the measured value, and 0.65 to 1.1 for eight in ten. About a quarter of those were measured as diffusivities, which we multiplied by our own heat capacities. For 19 oxide and nitride films the median was 0.8 too, but that range was 0.5 to 1.6, and it predicted the changes between one laboratory's films no better than assuming none. In–Zn and In–Ga–Zn oxides read 0.45 to 0.75, and no oxide of Hf or Zr could be checked. Other temperatures are nearly unchecked, and the cold values can be much lower still, as Si₃N₄'s was at 100 K.", "at_300_k_w_per_m_k": 0.759, "along_x_y_and_z_at_300_k_w_per_m_k": [0.758, 0.751, 0.768], "by_temperature_w_per_m_k": {"100 K": 0.377, "150 K": 0.518, "200 K": 0.625, "250 K": 0.703, "300 K": 0.759, "400 K": 0.829, "500 K": 0.868, "600 K": 0.891}}, "dielectric_response": {"method": "Perturbation theory in r²SCAN+rVV10 by our DFT code, on a shifted 2×2×2 mesh, with the ions' part from the harmonic modes at Γ. One soft mode can dominate that part in a cell.", "known_error": "These weren't themselves checked against measurements. In 356 oxide cells both constants were a median 2% above those of a method in VASP, whose static constant erred by about 25% against measured oxides. That one was 1.6 to 1.8 times too high for five of nine films with much La or Zr, and only 0.4 to 0.6 of the four highest measured constants, those of Nb₂O₅, SrTa₂O₆, LaLuO₃ and a bismuth borate.", "electronic_dielectric_constant": 4.74, "static_dielectric_constant": 20.1, "mean_born_charges_e": {"Hf": 4.86, "N": -2.97, "O": -2.52, "Si": 3.38, "Y": 3.99}}, "run_times": ["r²SCAN+rVV10 relaxation, perturbation theory with a field and Allen–Feldman sums in our DFT code (99 atoms): 719 s on 16 vCPUs (AMD EPYC)."]}